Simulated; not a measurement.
{"formula": "Ca2MgSb2", "space_group": "Cmc2_1", "property": "surface energy and band edges", "of": {"face": "(0 2 1)", "terminations": ["Sb, with Ca at 0.39 Å and Mg at 0.86 Å beneath it as cut", "CaSb, with Ca at 0.17 Å beneath it as cut"]}, "method": {"name": "r²SCAN+rVV10 on a slab", "program": "dft"}, "notes": ["The slab's two sides differ, so its energy and stress are their means, and any pair of numbers is in the order of the terminations.", "The slab is bare and stoichiometric. A learned potential (PET-OMat) chose its cut.", "The values leave out spin–orbit coupling.", "The remaining notes are on the crystal's structure and ground state.", "Without spin–orbit coupling, a narrow gap in r²SCAN+rVV10 of a compound of Sb, Te, Hg or Tl can be too wide as well as too narrow.", "With spin–orbit coupling a gap in r²SCAN+rVV10 is usually too narrow, so it needn't be nearer the real one than the gap without."], "caution": "Some of these results are doubtful; see the notes after them.", "structure": {"cell": {"a": 4.631, "b": 17.309, "c": 7.39}, "sites": [["Ca", "4a", 0, 0.0254, 0], ["Ca", "4a", 0, 0.1987, 0.3209], ["Mg", "4a", 0, 0.4013, 0.1663], ["Sb", "4a", 0, 0.177, 0.767], ["Sb", "4a", 0, 0.4349, 0.7834]], "relaxed_in": "r²SCAN+rVV10", "starting_structure": "a calculated one from the Open Quantum Materials Database", "slab": {"atoms": 40, "thickness_A": 22.5, "surface_cell": {"a": 4.63, "b": 11.61, "gamma": 101.5}}}, "values": {"mean_surface_energy_J_per_m2": null, "ionisation_energy_eV": null, "electron_affinity_eV": null}, "ground_state": {"method": "r²SCAN+rVV10", "program": "dft", "energy_above_hull_meV_per_atom": 0, "magnetic_order": "none"}, "notes_on_the_results": {"notes": ["As cut, the slab has an electric field inside, from a polar cut or from charge that passes between its sides, and it wasn't relaxed. Another termination of this face needn't have one. Such a field tilts a slab's levels, and makes its energy depend on its thickness. So its figures are unreliable, and none is given as a value.", "The cut breaks 9.5 Ca–Sb (3.14 to 3.20 Å) and 1.9 Mg–Sb (2.96 Å) bonds per nm², besides 5.7 Ca–Mg (3.61 to 3.69 Å) and 3.8 Ca–Ca (3.80 to 3.82 Å) contacts, for the two new faces together."], "on_the_method": {"known_error": "None applies, since it gives no value."}}, "run_times": {"this_property": ["The learned potential PET-OMat, first guess at the structure, which DFT may not use (10 atoms): 7 s on 4 vCPUs (Intel Xeon).", "The learned potential PET-OMat, screening and relaxations of candidate slabs, 4 runs (at most 128 atoms): from 46 s (1 face) to 7.2 min (13 faces) on 16 vCPUs (AMD EPYC), summing to 12 min.", "r²SCAN+rVV10 single point, 17 runs: from 10 s (20 atoms, 28 k-points, cell with vacuum) to 3.7 min (60 atoms, 42 k-points, cell with vacuum) on 16 vCPUs (AMD EPYC), summing to 18 min.", "r²SCAN+rVV10 single point, 6 runs: from 22 s (20 atoms, 12 k-points, cell with vacuum) to 32 s (10 atoms, 120 k-points) on 4 vCPUs (AMD EPYC), summing to 2.6 min.", "r²SCAN+rVV10 relaxation in a fixed cell, 6 runs (cell with vacuum): from 15 s (20 atoms, 15 k-points, 4 steps) to 74 s (80 atoms, 6 k-points, 6 steps) on 16 vCPUs (AMD EPYC), summing to 3.9 min.", "r²SCAN+rVV10 single point with band energies, 3 runs (cell with vacuum): from 53 s (30 atoms, 28 k-points, bands at 22 k-points) to 4.0 min (80 atoms, 8 k-points, bands at 14 k-points) on 16 vCPUs (AMD EPYC), summing to 5.8 min.", "r²SCAN+rVV10 single point with band energies, 2 runs (10 atoms, bands at 1 k-point): 13 s (48 k-points) and 16 s (80 k-points) on 4 vCPUs (AMD EPYC).", "HSE06 single point with band energies (10 atoms, 48 k-points, bands at 2 k-points): 37 s on 16 vCPUs (AMD EPYC).", "HSE06 single point, 3 runs (cell with vacuum): from 40 s (20 atoms, 12 k-points) to 2.3 min (50 atoms, 3 k-points) on 16 vCPUs (AMD EPYC), summing to 3.8 min.", "Together these used 12 vCPU-hours.", "These runs were for 6 cuts of its faces together."]}}